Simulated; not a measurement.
{"formula": "MoSe2", "space_group": "P6_3/mmc", "property": "point defect", "of": {"defect": "O on Se's site"}, "method": {"name": "HSE06 supercell at one k-point, with the atoms relaxed from where r²SCAN+rVV10 left them after a search in PBEsol, and corrected for its size, with r²SCAN+rVV10's changes of energy in a larger supercell of 114 atoms", "program": "VASP 6.6.1, with our DFT code for the band gap and the permittivities, and pydefect 0.10.1 for the correction", "known_error": "This sort of defect wasn't checked systematically, but donors' levels deeper than 0.1 eV were 0.3 eV from measured ones on average, and anion vacancies' 0.5 eV; those tests had no larger supercell and no relaxation in the hybrid."}, "notes": ["Charges from +2 to −2 were calculated, in a supercell of 54 atoms whose images lie 9.9 Å apart. There, at one mean-value k-point, away from Γ, VASP relaxed 14 defect structures with PBEsol, and then, with r²SCAN+rVV10, the best at each charge that the defect held. A relaxation stops, often at its first step in the second functional, once it is predicted to gain under 4 meV more in the first or 8 meV in the second, and that gain is counted. One that runs out of steps may have up to 50 meV left. The size correction (after Kumagai and Oba) uses a static permittivity of 6.8 to 16.4 by axis.", "An electron that might trap itself beside it wasn't sought. Only the nearest neighbours are listed, so longer bonds may be left out."], "caution": "The crystal's structure or ground state is in some doubt; see the notes after the results.", "structure": {"cell": {"a": 3.305, "c": 13.092}, "sites": [["Mo", "2c", "1/3", "2/3", 0.25], ["Se", "4f", "1/3", "2/3", 0.6234]], "relaxed_in": "r²SCAN+rVV10", "starting_structure": "a calculated one from the Materials Project"}, "values": {"host_band_gap_eV": 1.41, "stable_charges": [0], "transition_levels": []}, "ground_state": {"method": "r²SCAN+rVV10", "program": "our DFT code", "energy_above_hull_meV_per_atom": 0, "magnetic_order": "none"}, "notes_on_the_results": {"notes": ["VASP then relaxed the perfect cell and one of the defect's structures in HSE06, on the same lattice but without dispersion forces. The perfect cell's atoms moved by up to 0.03 Å, which gained 0.18 eV, and the defect's structures were given the same moves beforehand. The valence-band top is the perfect cell's highest level, moved by r²SCAN's step from its k-point to the true top. The gap of 1.41 eV is HSE06's by our DFT code on r²SCAN's structure, plus the 0.02 eV by which relaxing widened it at the cell's k-point.", "With r²SCAN+rVV10, VASP also relaxed the states that are stable or nearly so in a larger supercell, of 114 atoms whose images lie 14.4 Å apart, and corrected them likewise. That changed their energies by −0.05 eV at 0. HSE06 wasn't run in that cell, and its energies at those charges are given the same changes.", "The defect is neutral at every Fermi level, with no level found in the gap. No positive state was found to be stable in the gap. No negative state was found to be stable in the gap.", "Counting from the valence-band top, the study from r²SCAN+rVV10's energies, in HSE06's gap of 1.39 eV on r²SCAN's structure, has no level in the gap.", "At a charge of 0, it has 3 Mo at 2.06 Å, where Se had 3 Mo at 2.51 Å, and lies 0.6 Å off the site.", "The defect's own relaxation in HSE06 gained 0.00 eV at 0.", "The remaining notes are on the crystal's structure and ground state.", "At its size, the gap in r²SCAN+rVV10 is typically 20 to 40% too narrow, by our tests, and can be under half the real one."]}, "run_times": {"this_property": ["Our DFT code, r²SCAN single point, 2 runs (6 atoms): 9 s (98 k-points) and 13 s (363 k-points) on 4 vCPUs (Intel Xeon).", "Our DFT code, r²SCAN single point with band energies, 3 runs (6 atoms): from 6 s (243 k-points, bands at 4 k-points) to 12 s (98 k-points, bands at 18 k-points) on 4 vCPUs, summing to 26 s.", "Our DFT code, HSE06 single point with band energies (6 atoms, 128 k-points, bands at 3 k-points): 28 s on 16 vCPUs (AMD EPYC).", "Our DFT code, r²SCAN DFPT Γ-point phonons, permittivity and Born charges with their ground state (6 atoms, 300 k-points, 300-point k-mesh for the density and further k-points of its own for the field's response): 25 s on 16 vCPUs (AMD EPYC).", "pydefect, finite-size charge corrections, 13 runs: 2 s each on 4 vCPUs (AMD EPYC), summing to 26 s.", "Its runs, timed or not, include those on the perfect crystal, and the semilocal search for the defect's structures."]}}